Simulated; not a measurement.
{"formula": "Mn2Si2O7", "space_group": "C2/m", "property": "relaxed structure and formation energy", "method": {"name": "r²SCAN+U (U = 1.7 eV on Mn)", "program": "dft", "known_error": "On oxides and halides with a U in our tests, it missed measured formation enthalpies by 0.03 eV per atom and volumes by 1% on average. Its competing phases and elements may have used any of our builds. Put on one zero, their energies agreed within 0.13 meV per atom in nine of ten, but about one magnetic run in fifty ended in another state."}, "notes": ["A learned potential took the relaxation's first steps, and DFT finished it. No distortion of lower symmetry was looked for, except any that an order of spins or orbitals brings, so the crystal may be unstable against one.", "The hull is built from a list of measured and predicted phases of these elements, in the same method. Most of those were relaxed by a learned potential and then loosely by DFT, which in a few left the potential's cell as it was.", "The energies of the metals with a U, and of O₂, F₂ and Cl₂, each have a shift that is fitted to measured formation enthalpies.", "A label such as O1 counts that element's sites, in the structure's order.", "The formation energy is relative to Mn's fitted energy, diamond Si and O₂'s fitted energy.", "In our tests on oxides, the gap in r²SCAN with a U missed measured ones by 0.5 eV on average, and was about as often too wide as too narrow.", "r²SCAN+U can choose the wrong magnetic order, or give one to a crystal that really has none."], "caution": "Some of these results are doubtful; see the notes after them.", "structure": {"cell": {"a": 6.753, "b": 8.069, "c": 4.753, "beta": 109.55}, "sites": [["Mn", "4g", 0, 0.3133, 0], ["Si", "4i", 0.2042, 0, 0.4037], ["O", "2c", 0, 0, 0.5], ["O", "4i", 0.3983, 0, 0.7264], ["O", "8j", 0.2112, 0.1644, 0.2125]], "relaxed_in": "r²SCAN+U (U = 1.7 eV on Mn)", "before_relaxation": {"source": "a calculated one from the Open Quantum Materials Database", "space_group": "C2/m", "cell": {"a": 6.56, "b": 8.188, "c": 4.694, "beta": 106.71}, "sites": [["Mn", "4g", 0, 0.3115, 0], ["Si", "4i", 0.2136, 0, 0.4032], ["O", "2c", 0, 0, 0.5], ["O", "4i", 0.4029, 0, 0.7261], ["O", "8j", 0.2203, 0.1651, 0.2118]]}}, "values": {"formation_energy_eV_per_atom": -2.57, "energy_above_hull_meV_per_atom": 56, "band_gap_eV": 1.95, "gap_is_direct": false, "least_direct_gap_eV": 1.99, "density_g_per_cm3": 3.78, "volume_Å3_per_atom": 11.09, "magnetic_order": "antiferromagnetic", "kind_of_order_is_decided_in_this_method": true, "net_moment_μB_per_formula_unit": 0.0, "dimensions_of_bonding": 3, "is_polar": false, "nearest_neighbours_Å": {"Si–O": 1.59, "Mn–O": 1.88}, "neighbours": {"Mn": "6 O (2 at 1.88, 2 at 1.96 and 2 at 2.48 Å)", "Si": "4 O (1 at 1.59, 2 at 1.62 and 1 at 1.65 Å) [SiO₄ tetrahedron, angles 103 to 111°]", "O1": "2 Si at 1.59 Å (180° apart)", "O2": "1 Si at 1.65 Å and 2 Mn at 1.96 Å", "O3": "1 Si at 1.62 Å and 2 Mn at 1.88 and 2.48 Å"}, "shortest_distances_of_other_pairs_Å": {"Mn–Mn": 3.01, "Si–Si": 3.18, "Mn–Si": 3.19}, "lowest_mixture_of_other_formulas": [{"formula": "SiO2", "space_group": "P3_221", "share_of_atoms": 0.477, "formation_energy_eV_per_atom": -3.12, "structure_is_from": "the Materials Project"}, {"formula": "Mn7SiO12", "space_group": "I4_1/acd", "share_of_atoms": 0.455, "formation_energy_eV_per_atom": -2.225}, {"formula": "MnO2", "space_group": "P4_2/mnm", "share_of_atoms": 0.068, "formation_energy_eV_per_atom": -1.836, "structure_is_from": "the Materials Project"}], "energy_above_that_mixture_meV_per_atom": 56}, "notes_on_the_results": {"notes": ["In a separate calculation of its elastic constants at 0 K, a strain lowered the structure's energy, so it came out mechanically unstable. These values are for it undistorted.", "Through its 6 O, Mn shares edges with 3 Mn, and corners with 6 Si. Through its 4 O, Si shares corners with 6 Mn and 1 Si (Si–O–Si 180°).", "Another structure of this formula, one from the Materials Project in space group Cmcm, lies 37 meV per atom above the crystal.", "In rougher runs, whose k-points may differ, another magnetic order lies only 2.0 meV per Mn above the one that is given, and has a gap in r²SCAN+U that is about 0.6 eV narrower.", "Occupations of the d shells' natural orbitals, out of 1 for each spin, with U = 1.7 eV on Mn: Mn, majority 1.00, 0.99 × 2, 0.98, 0.43 and minority 0.24, 0.10, 0.09, 0.08, 0.06.", "The electrons with a U may settle in several states, and this is the lowest that a search found in this cell.", "The band gap is indirect, from a point near k = (0.8, 0, −0.19) to the zone-boundary point k = (1, 0, −0.5). The least direct gap lies at the zone-boundary point k = (1, 0, −0.5). Here k is in the reciprocal axes of the conventional cell."]}, "run_times": {"relaxation_and_ground_state": ["The learned potential PET-OMat, first guess at the structure, which DFT may not use (11 atoms): 10 s on 4 vCPUs (Intel Xeon).", "r²SCAN+U single point, 13 runs (spin-polarised): from 8 s (11 atoms, 96 k-points, light settings) to 18 s (11 atoms, 48 k-points, light settings) on 4 vCPUs (AMD EPYC), summing to 2.8 min.", "r²SCAN+U single point, 8 runs (spin-polarised): from 6 s (22 atoms, 40 k-points, light settings) to 17 s (11 atoms, 324 k-points) on 16 vCPUs, summing to 80 s.", "r²SCAN+U search for the lowest filling of the orbitals, 2 runs (11 atoms, 3×3×3 k-mesh, spin-polarised, light settings): 10 to 25 s each on 4 vCPUs (AMD EPYC).", "r²SCAN+U relaxation, 2 runs (11 atoms, 80 k-points, spin-polarised): 11 s (7 steps) and 11 s (6 steps) on 16 vCPUs (AMD EPYC).", "r²SCAN+U single point with band energies, 3 runs (11 atoms, 324 k-points, spin-polarised): from 14 s (bands at 25 k-points) to 21 s (bands at 170 k-points) on 16 vCPUs (AMD EPYC), summing to 55 s.", "Together these used 56 vCPU-minutes."]}}